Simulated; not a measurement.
{"formula": "Pb4FeSb6S14", "space_group": "P2_1/c", "property": "a calculation that gave no result", "of": "relaxed structure and ground state", "method": {"name": "optB88-vdW", "program": "VASP 6.6.1", "in_general": "The crystal is relaxed with density functional theory in VASP, a plane-wave PAW code, using optB88-vdW, a nonlocal van der Waals functional, with spin. DFT starts from a learned potential's guess (PET-MAD or PET-OMat) where that lies near the starting structure, and from the starting structure too where the guess goes far. A few collinear magnetic orders are tried wherever a moment survives, and the relaxation keeps the starting symmetry unless such an order lowers it. All this is at 0 K, for perfectly ordered crystals, without zero-point energy, spin–orbit coupling or a Hubbard U. VASP gives the energies, forces and stresses, and our own optimiser moves the atoms and the cell, with the stress corrected for the finite cutoff."}, "notes": ["Its times may leave out other runs that it had begun."], "structure": {"relaxed_in": null, "starting_structure": "a measured one from the Crystallography Open Database", "before_relaxation": {"space_group": "P2_1/c", "cell": {"a": 4.024, "b": 19.074, "c": 15.737, "beta": 91.89}, "sites": [["Pb", "4e", 0.0362, 0.1406, 0.1823], ["Pb", "4e", 0.0585, 0.2398, 0.4253], ["Fe", "2a", 0, 0, 0], ["Sb", "4e", 0.3814, 0.6591, 0.87], ["Sb", "4e", 0.3819, 0.5488, 0.1042], ["Sb", "4e", 0.4109, 0.0633, 0.8198], ["S", "4e", 0.0126, 0.6063, 0.5812], ["S", "4e", 0.031, 0.0038, 0.2859], ["S", "4e", 0.0452, 0.1021, 0.503], ["S", "4e", 0.077, 0.2036, 0.7243], ["S", "4e", 0.4301, 0.7309, 0.4479], ["S", "4e", 0.4492, 0.6591, 0.1826], ["S", "4e", 0.4767, 0.5437, 0.4042]]}}, "notes_on_the_results": {"notes": ["It was stopped before it finished."]}, "run_times": {"this_calculation": ["The learned potential PET-OMat, first guess at the structure, which DFT may not use (50 atoms): 16 s on 4 vCPUs (AMD EPYC).", "VASP, optB88-vdW single point, 7 runs (50 atoms): from 8.2 min (8 k-points, light settings) to 1.8 h (32 k-points, spin-polarised) on 32 vCPUs, summing to 5.1 h.", "The learned potential PET-OMat, finite-difference Hessian to precondition DFT's relaxation, 6 runs (50 atoms): 14 to 25 s each on 4 vCPUs, summing to 1.9 min.", "VASP, optB88-vdW relaxation, 5 runs (50 atoms): from 1.8 h (10 k-points, 10 steps) to 7.9 h (16 k-points, spin-polarised, 5 steps) on 32 vCPUs, summing to 24 h.", "VASP, optB88-vdW relaxation, unfinished (50 atoms, 16 k-points, spin-polarised): 10 h on 32 vCPUs (AMD EPYC).", "Together these used 1268 vCPU-hours."]}}